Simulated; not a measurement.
{"formula": "CoZn", "space_group": "P4/nmm", "property": "optical response and colour of a metal", "method": {"name": "r²SCAN", "program": "dft", "known_error": "In our tests on 21 metals, its reflectance near 633 nm missed the measured one by 4 percentage points in the median, but by 19 to 28 in copper, TiN and AuAl₂, and in an earlier test by 38 in VN."}, "notes": ["The spectrum is that of independent particles, without local fields or spin–orbit coupling. The free electrons' damping isn't calculated, but taken as 0.1 eV. The transitions between bands are smeared by 0.1 eV, and their lifetimes, which would smooth peaks and dips, are left out.", "A reflectance is a flat surface's at normal incidence, and the colour is that of its mirror reflection in daylight. They and ε are means over polarisations. The film is free-standing and has that mean ε, and the sunlight is AM1.5G. The sphere is far smaller than the wavelength, and a value for a range is a mean over photon energy.", "These are the figures of the magnetic order that is given, and can change much with that order. The plasma energy and colour can be far off if the moments are false.", "The lowest plasmon is taken as the first energy at which ε₁ rises through zero with an ε₂ under 2, or under 5 if that zero is sharp. The strongest peak of energy loss can lie far higher. Over 8 eV ε₁ often grazes zero, so the plasmon can be many eV wide, and another zero could have counted. Its energy hasn't been tested against measurement.", "The remaining notes are on the crystal's structure and ground state.", "r²SCAN puts the magnetic metals Cr, Fe and Co too low in energy beside many of their compounds, so one that has been made can seem unstable, most of all where that element is among its competing phases.", "r²SCAN can give a metal moments that are too large, or that the real one lacks, and can choose the wrong order."], "structure": {"origin_choice": 2, "cell": {"a": 2.771, "c": 6.366}, "sites": [["Co", "2c", 0.25, 0.25, 0.1026], ["Zn", "2c", 0.25, 0.25, 0.6429]], "relaxed_in": "r²SCAN", "starting_structure": "a calculated one from the Alexandria database"}, "values": {"unscreened_plasma_energy_of_free_electrons_eV": 6.95, "least_unscreened_plasma_energy_over_polarisations_eV": 6.4, "polarisation_of_plasmon_and_onset": "across c", "lowest_plasmon_eV": 14.12, "interband_onset_eV": null, "reflectance_percent": {"450 nm": 53, "550 nm": 57, "633 nm": 59, "650 nm": 61}, "permittivity_at_633_nm": {"ε1": -6.0, "ε2": 18}, "interband_ε2": {"0.5 eV": 30, "0.75 eV": 30, "1 eV": 30, "1.25 eV": 22, "1.5 eV": 21, "2 eV": 18, "3 eV": 15, "5 eV": 8.7}, "plasmonic_quality_−ε1/ε2_at_633_nm": 0.34, "colour_CIELAB": {"L*": 80, "a*": 0, "b*": 4, "C*": 4}, "sunlight_absorbed_by_an_opaque_piece_percent": 33, "daylight_through_a_10_nm_film_percent": 24, "width_of_hyperbolic_range_eV": 0.0, "absorption_of_a_small_sphere_in_water_um2_per_um3": {"400 to 700 nm": 16, "700 to 1350 nm": 4.6}, "mean_interband_ε2_from_800_to_2500_nm": 26}, "ground_state": {"method": "r²SCAN", "program": "dft", "energy_above_hull_meV_per_atom": 59, "magnetic_order": "ferromagnetic"}, "notes_on_the_results": {"notes": ["The free electrons' plasma energy is 6.95 eV (7.2 across c and 6.4 along c). The plasmon is given for light polarised across c, where the crystal conducts best. With the transitions between bands, the lowest plasmon lies at 14.12 eV, where that polarisation's ε₁ rises through zero and ε₂, with the free electrons' part, is 1.1.", "Up to 8 eV, the mean ε₂ of the transitions between bands has a local peak of 9.5 at 5.3 eV. For light polarised across c, the ε₂ of the transitions between bands is already over 1 at 0.3 eV, the lowest energy that is looked at, so no onset is given. A clear window, in which it stays under 1 just above the plasmon, is looked for only where the plasmon lies under 5 eV.", "At 633 nm, depending on the polarisation, it reflects 56% across c and 64% along c, a contrast of 8 points.", "Between 0.5 and 5 eV, a small sphere of it in water absorbs with its most prominent peak at 4.40 eV, where its cross-section for each volume is 63 μm² per μm³ and ε is −3.2 + 6.3i for the polarisation that absorbs most. The sphere's plasmon needs ε₁ near −3.5 and a small ε₂."]}, "run_times": {"this_property": ["r²SCAN single point with independent-particle optics (4 atoms, 4,332 k-points, 2,166-point k-mesh for the optics, 59 bands, k·p interpolation between the k-points, spin-polarised): 2.0 min on 4 vCPUs (AMD EPYC)."]}}